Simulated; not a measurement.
{"material": "amorphous SiO₂/largely crystalline HfO₂ with an oxide layer of 75% Al and 25% Ge", "family": "dipole layers between amorphous silica and largely crystalline hafnia", "design": {"dopant": "Ge", "codopant": "Al", "share": 75}, "added_cations_1e14_per_cm2": {"Al": 5.44, "Ge": 1.81}, "method": "Learned potentials made this structure. NEP89 quenched the two films, and PET-MAD relaxed them, and then, with every mass set to 25 u, melted the middle of the stack at 5000 K, held it at 3200 K for 4.5 ps, cooled it to 1400 K in 9 ps and then to 100 K, and relaxed it. r²SCAN at 500 eV (PAW, Γ point, dipole correction) then relaxed it for up to 12 steps, towards 0.12 eV/Å. Atoms tagged 0 stayed where the potentials put them, and those tagged 2 moved as one body. The undoped stacks' and crystalline oxides' values were calculated beforehand in the DFT code, with the same PAW files. A threshold shift is the vacuum step of a blank, which is the same stack with a layer of HfO₂, less this stack's.", "check_against_measurements": "This method missed its check: for six elements, differences between mean shifts were 0.32 V off, where 0.25 was allowed and predicting no change gives 0.44. That supports a large change's direction, and not its size. The other quantities are unchecked. Measured with Al alone, in other stacks: +40 mV for each 10¹⁴/cm² (Suarez-Segovia et al., IEEE Electron Device Letters), and +0.12 V for 0.56 nm of its oxide (Zheng et al., IEEE Transactions on Electron Devices, 2022). No measured shift was compared for Ge.", "limits": "There is no silicon channel, gate metal or fixed charge, and the layer was put at the interface by hand. The potentials have no explicit long-range electrostatics. PET-MAD's energies favour large dipoles more than r²SCAN's do, so it probably exaggerates differences between layers. The slab's free faces can set its gap. The melt's height is fixed by an assumed volume for each oxide, which the added thickness mostly repeats.", "note": "This is one small glass. Its step scatters from glass to glass by 0.6 to 1.2 V, depending on the layer, so only the mean of many is a prediction. A state's shares are as the DFT code divides it among the atoms, and another division would give other shares.", "zero_of_the_shifts": "The blank only adds HfO₂ to HfO₂, which should shift nothing, yet its vacuum step lies 0.26 ± 0.05 V from that of the stack with no layer, for an unknown cause. So the zero of these shifts is unsure by about that much, and those from the blank were mostly more negative than the measured ones.", "threshold_shift_of_all_cells_V": {"mean": 0.224, "standard_error": 0.083, "cells": 125, "mean_from_the_stack_with_no_layer": 0.476}, "r2SCAN": {"vacuum_step_hafnia_less_silica_eV": -1.746, "slab_gap_eV": 3.877, "highest_filled_state_shares": {"O": 0.95, "Si": 0.01, "Hf": 0.01, "Ge": 0.02, "Al": 0.01}, "lowest_empty_state_shares": {"O": 0.39, "Si": 0.0, "Hf": 0.61, "Ge": 0.0, "Al": 0.0}, "threshold_shift_V": -0.115, "largest_force_left_eV_per_angstrom": 0.029, "dopants": {"Al": {"effective_coordination_number": 4.16, "oxygen_bond_angstrom": 1.788, "share_of_its_oxygens_on_Si": 0.32, "share_of_its_oxygens_on_Hf": 0.55}, "Ge": {"effective_coordination_number": 3.93, "oxygen_bond_angstrom": 1.744, "share_of_its_oxygens_on_Si": 0.25, "share_of_its_oxygens_on_Hf": 0.38}}, "Si_O_Si_bridges": 43, "oxygens_on_one_Si": 10, "O_O_bonds": 0}, "structure_from_the_learned_potentials": {"cell_angstrom": [10.5, 10.5, 28.0], "elements": "O O O O Si O Si O O O O O Si O O Si Si Si O Si Si O O O Si O Si O O Si O O O Si O O O O O Si Si O O Si O O O O O Si Si O O O O O O Si Si O Si O O O Si Si O O Si O O Si O Hf Hf O O O O O O O O O O O O Hf O O Hf Hf O O O Hf Hf O O Hf O Hf Hf O Hf Hf Hf Hf O O Hf O Hf O O O O O O O O O O Hf O O O O Hf Hf Hf Hf O O O O Hf O Hf O O Hf O O Ge O Ge O Al Al O Al O O O O Al O O O O Al Al O O", "tags": "010011110010000101000110111100010010000011101100100010111111000110101101212112222211122112221222111211121121112222121111211121222112122222212111111111111111111111111", "positions_angstrom": [[7.958, 3.794, 7.402], [6.162, 8.428, 9.787], [5.118, 6.359, 5.102], [9.864, 5.05, 5.851], [2.864, 9.707, 9.329], [0.656, 2.801, 9.335], [2.744, 4.864, 10.767], [7.947, 9.318, 11.534], [9.252, 0.925, 7.553], [0.346, 1.408, 5.42], [6.67, 7.06, 12.133], [6.62, 9.999, 7.416], [1.799, 3.466, 8.364], [5.679, 4.941, 7.19], [5.818, 0.955, 5.243], [0.161, 3.318, 11.779], [1.825, 1.175, 6.098], [7.298, 7.979, 10.87], [1.164, 7.209, 6.308], [4.845, 2.131, 5.793], [5.746, 4.946, 5.558], [6.765, 3.432, 9.491], [4.827, 1.831, 14.093], [1.703, 10.051, 6.103], [0.786, 1.335, 10.052], [0.985, 7.622, 12.465], [7.178, 6.822, 13.793], [9.288, 3.733, 10.965], [5.318, 7.782, 7.431], [0.31, 5.913, 6.882], [3.46, 8.271, 5.757], [4.097, 4.936, 11.635], [8.858, 8.914, 8.582], [5.643, 9.071, 8.365], [2.68, 8.875, 10.705], [2.117, 8.838, 8.182], [7.311, 4.863, 5.093], [4.976, 3.59, 5.041], [1.847, 2.175, 7.386], [2.095, 8.552, 6.583], [9.514, 7.552, 9.154], [6.033, 0.153, 12.411], [7.436, 0.389, 9.663], [9.296, 1.217, 5.924], [10.37, 3.343, 13.37], [2.979, 3.978, 9.37], [4.357, 10.012, 8.682], [9.771, 6.56, 7.908], [8.36, 6.985, 10.166], [6.4, 3.652, 7.874], [5.002, 7.804, 5.831], [8.697, 2.614, 5.347], [0.322, 7.889, 9.978], [8.28, 0.032, 5.374], [10.06, 0.325, 9.832], [7.736, 1.848, 11.61], [2.347, 6.377, 10.41], [8.822, 0.019, 8.842], [5.479, 0.387, 13.95], [1.45, 4.281, 11.549], [6.719, 10.214, 5.778], [3.318, 1.574, 5.52], [5.481, 2.404, 7.303], [2.629, 3.445, 14.812], [7.27, 0.329, 11.332], [8.514, 4.124, 5.905], [2.18, 0.646, 9.606], [6.064, 8.851, 5.154], [7.683, 3.342, 10.909], [6.907, 4.308, 11.898], [1.253, 4.799, 7.615], [1.57, 7.679, 10.991], [6.263, 2.491, 21.135], [8.968, 9.629, 18.722], [7.728, 2.489, 22.528], [5.078, 6.48, 17.056], [10.321, 4.453, 19.367], [1.01, 5.992, 21.138], [1.01, 9.496, 21.135], [1.013, 2.495, 21.145], [8.986, 9.505, 20.937], [3.774, 7.745, 22.894], [8.441, 0.375, 16.975], [9.94, 2.643, 17.537], [5.856, 5.799, 13.986], [6.58, 4.237, 22.957], [3.737, 9.506, 20.938], [0.73, 1.041, 17.431], [4.966, 4.25, 15.936], [3.772, 4.243, 22.904], [5.15, 7.74, 21.428], [7.732, 5.988, 22.526], [7.758, 4.19, 19.137], [1.335, 7.744, 22.947], [8.988, 2.492, 20.946], [5.144, 0.742, 21.427], [6.476, 4.631, 17.477], [2.024, 2.84, 17.849], [0.247, 7.282, 15.419], [10.394, 0.744, 21.43], [4.902, 0.707, 19.24], [8.179, 9.465, 15.476], [3.654, 9.432, 18.67], [6.585, 7.739, 22.953], [3.717, 6.177, 18.802], [6.309, 0.7, 17.365], [7.732, 9.493, 22.524], [3.71, 2.272, 18.718], [10.113, 0.792, 19.279], [2.816, 8.735, 16.801], [2.482, 5.992, 22.524], [6.26, 9.491, 21.138], [2.481, 2.493, 22.532], [9.02, 4.243, 22.901], [2.216, 5.729, 17.595], [1.328, 0.742, 22.956], [0.171, 4.414, 15.633], [4.954, 7.785, 19.297], [0.133, 9.529, 17.387], [9.978, 7.782, 19.251], [9.019, 0.741, 22.902], [0.815, 1.53, 15.528], [4.608, 4.247, 19.021], [8.828, 5.955, 18.904], [6.577, 0.742, 22.953], [1.798, 9.384, 14.385], [3.77, 0.744, 22.9], [1.332, 4.246, 22.959], [10.397, 7.744, 21.425], [8.493, 2.327, 18.866], [1.004, 7.696, 17.422], [10.396, 4.241, 21.433], [7.841, 8.442, 17.402], [8.987, 5.994, 20.941], [9.024, 7.746, 22.894], [3.74, 5.989, 20.941], [2.481, 9.496, 22.522], [3.737, 2.496, 20.946], [5.144, 4.238, 21.432], [3.518, 7.02, 14.758], [6.261, 5.987, 21.142], [0.718, 4.305, 17.594], [5.345, 9.369, 17.422], [7.454, 0.541, 19.15], [0.944, 3.065, 14.701], [6.913, 8.062, 14.753], [3.22, 8.716, 15.02], [8.0, 5.24, 16.456], [5.624, 5.327, 12.246], [6.169, 7.795, 17.814], [2.381, 7.811, 19.045], [9.519, 5.841, 15.527], [6.669, 0.325, 15.143], [0.684, 1.772, 11.596], [9.512, 9.349, 14.148], [6.935, 6.408, 18.627], [4.148, 2.767, 15.369], [4.464, 1.785, 16.884], [6.876, 2.614, 17.523], [10.134, 6.115, 17.373], [4.527, 9.657, 14.375], [4.666, 5.909, 15.37], [0.459, 8.365, 13.967], [2.411, 0.526, 18.558], [8.622, 6.197, 14.003]]}, "structure_after_r2SCAN": {"cell_angstrom": [10.5, 10.5, 28.0], "elements": "O O O O Si O Si O O O O O Si O O Si Si Si O Si Si O O O Si O Si O O Si O O O Si O O O O O Si Si O O Si O O O O O Si Si O O O O O O Si Si O Si O O O Si Si O O Si O O Si O Hf Hf O O O O O O O O O O O O Hf O O Hf Hf O O O Hf Hf O O Hf O Hf Hf O Hf Hf Hf Hf O O Hf O Hf O O O O O O O O O O Hf O O O O Hf Hf Hf Hf O O O O Hf O Hf O O Hf O O Ge O Ge O Al Al O Al O O O O Al O O O O Al Al O O", "tags": "010011110010000101000110111100010010000011101100100010111111000110101101212112222211122112221222111211121121112222121111211121222112122222212111111111111111111111111", "positions_angstrom": [[7.958, 3.794, 7.402], [6.168, 8.451, 9.76], [5.118, 6.359, 5.102], [9.864, 5.05, 5.851], [2.867, 9.717, 9.322], [0.654, 2.798, 9.33], [2.752, 4.891, 10.72], [7.891, 9.405, 11.509], [9.252, 0.925, 7.553], [0.346, 1.408, 5.42], [6.584, 7.152, 12.032], [6.62, 9.999, 7.416], [1.799, 3.466, 8.364], [5.679, 4.941, 7.19], [5.818, 0.955, 5.243], [0.103, 3.401, 11.624], [1.825, 1.175, 6.098], [7.304, 8.049, 10.831], [1.164, 7.209, 6.308], [4.845, 2.131, 5.793], [5.746, 4.946, 5.558], [6.713, 3.469, 9.486], [4.749, 2.128, 13.823], [1.703, 10.051, 6.103], [0.784, 1.334, 10.062], [0.933, 7.673, 12.396], [7.059, 7.026, 13.685], [9.257, 3.817, 10.777], [5.318, 7.782, 7.431], [0.31, 5.913, 6.882], [3.46, 8.271, 5.757], [4.099, 4.958, 11.594], [8.858, 8.914, 8.582], [5.643, 9.071, 8.365], [2.696, 8.888, 10.699], [2.117, 8.838, 8.182], [7.311, 4.863, 5.093], [4.976, 3.59, 5.041], [1.847, 2.175, 7.386], [2.095, 8.552, 6.583], [9.523, 7.558, 9.145], [5.918, 0.333, 12.194], [7.445, 0.446, 9.601], [9.296, 1.217, 5.924], [10.2, 3.536, 13.187], [2.991, 3.981, 9.346], [4.357, 10.012, 8.682], [9.771, 6.56, 7.908], [8.383, 7.032, 10.191], [6.4, 3.652, 7.874], [5.002, 7.804, 5.831], [8.697, 2.614, 5.347], [0.35, 7.914, 9.917], [8.28, 0.032, 5.374], [10.07, 0.314, 9.834], [7.787, 1.914, 11.56], [2.363, 6.406, 10.362], [8.838, 0.021, 8.831], [5.358, 0.658, 13.709], [1.431, 4.325, 11.464], [6.719, 10.214, 5.778], [3.318, 1.574, 5.52], [5.481, 2.404, 7.303], [2.528, 3.738, 14.506], [7.25, 0.424, 11.245], [8.514, 4.124, 5.905], [2.18, 0.653, 9.619], [6.064, 8.851, 5.154], [7.668, 3.408, 10.865], [6.922, 4.378, 11.879], [1.253, 4.799, 7.615], [1.578, 7.699, 10.947], [6.106, 2.836, 20.857], [8.84, 9.955, 18.458], [7.571, 2.833, 22.25], [4.915, 6.797, 16.794], [10.144, 4.77, 19.1], [0.853, 6.336, 20.86], [0.854, 9.84, 20.857], [0.856, 2.839, 20.866], [8.829, 9.849, 20.659], [3.617, 8.09, 22.616], [8.341, 0.663, 16.695], [9.804, 2.97, 17.257], [5.772, 5.974, 13.888], [6.423, 4.582, 22.679], [3.58, 9.85, 20.66], [0.608, 1.358, 17.197], [4.766, 4.529, 15.746], [3.616, 4.588, 22.626], [4.993, 8.084, 21.15], [7.576, 6.333, 22.248], [7.584, 4.515, 18.881], [1.178, 8.089, 22.669], [8.832, 2.837, 20.667], [4.987, 1.086, 21.149], [6.33, 4.94, 17.224], [1.899, 3.174, 17.615], [0.126, 7.608, 15.226], [10.237, 1.089, 21.152], [4.774, 1.04, 18.966], [8.068, 9.734, 15.227], [3.53, 9.77, 18.383], [6.429, 8.084, 22.675], [3.593, 6.513, 18.535], [6.194, 1.018, 17.073], [7.576, 9.838, 22.246], [3.596, 2.603, 18.436], [9.967, 1.141, 19.017], [2.675, 9.053, 16.528], [2.326, 6.336, 22.246], [6.103, 9.835, 20.86], [2.324, 2.837, 22.254], [8.863, 4.588, 22.623], [2.078, 6.054, 17.366], [1.172, 1.086, 22.678], [0.111, 4.744, 15.381], [4.827, 8.132, 19.021], [0.021, 9.852, 17.163], [9.843, 8.102, 18.99], [8.863, 1.086, 22.624], [0.769, 1.84, 15.312], [4.486, 4.58, 18.769], [8.66, 6.284, 18.627], [6.42, 1.086, 22.675], [1.663, 9.683, 14.081], [3.614, 1.089, 22.622], [1.175, 4.59, 22.681], [10.241, 8.089, 21.147], [8.361, 2.668, 18.592], [0.873, 8.008, 17.211], [10.24, 4.586, 21.155], [7.722, 8.74, 17.176], [8.83, 6.339, 20.663], [8.868, 8.09, 22.616], [3.583, 6.334, 20.663], [2.325, 9.841, 22.244], [3.581, 2.841, 20.668], [4.988, 4.582, 21.154], [3.394, 7.318, 14.482], [6.104, 6.332, 20.864], [0.587, 4.617, 17.353], [5.226, 9.69, 17.146], [7.327, 0.874, 18.855], [0.845, 3.362, 14.465], [6.772, 8.296, 14.599], [3.068, 9.01, 14.75], [7.887, 5.56, 16.24], [5.626, 5.4, 12.17], [6.03, 8.115, 17.532], [2.267, 8.155, 18.795], [9.43, 6.146, 15.322], [6.559, 0.59, 14.883], [0.626, 1.838, 11.582], [9.383, 9.599, 13.891], [6.76, 6.719, 18.361], [4.023, 3.042, 15.097], [4.32, 2.058, 16.602], [6.754, 2.931, 17.233], [10.008, 6.419, 17.137], [4.38, 9.969, 14.157], [4.473, 6.178, 15.149], [0.339, 8.618, 13.747], [2.289, 0.861, 18.307], [8.537, 6.477, 13.82]]}, "run_times": ["melt and quench of 2 cells with the learned potential PET-MAD, 64 runs (165 atoms): 2,256 to 6,742 s each on 4 vCPUs (AMD EPYC, Intel Xeon).", "r²SCAN relaxation, 128 runs (165 atoms): 96 to 715 s each on 16 vCPUs (AMD EPYC, Intel Xeon).", "HSE06 single point, 4 runs (165 atoms): 383 to 537 s each on 16 vCPUs (AMD EPYC)."]}